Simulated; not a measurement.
{"fragment": "Co(CO)2", "formula": "CoC2O2", "covered_by": "CO*, 6 in the cell, or 6.6 a nm²", "face": "CoAl(110)", "about": "Part of a network of reactions for the thermal atomic layer deposition of CoAl on itself. The slab was cut from the crystal at rev-vdW-DF2's lattice (a = 2.839 Å), and is 6.2 Å thick, with its lowest 50% of atoms held and Al and Co outermost. It's the face that NiAl and RhAl have lowest in rev-vdW-DF2, and its surface energy is 5% above that of CoAl's own lowest, (210), at the middle of the film's range of chemical potentials. In rev-vdW-DF2's tests of this slab with Cl, CO and an adatom, a finer k-mesh than the energies' moved an energy of adsorption by up to 0.02 eV (0.8%), a wider cell (where the site was the same) by 0.006 eV (0.3%), and more held layers by 0.04 eV (1.9%), where the percentages are of those energies' mean size. The clean slab has no moment in rev-vdW-DF2, but r²SCAN+rVV10 has a magnetic state that is 41 meV an atom lower, which isn't used.", "method": "Plane-wave PAW DFT in our DFT code. rev-vdW-DF2 made the structures and vibrations, from starts that learned potentials proposed, and r²SCAN+rVV10, optB88-vdW and RPBE are single points on those structures. optB88-vdW is close kin to rev-vdW-DF2, so their agreement shows little. RPBE has no dispersion, so it binds large fragments too weakly, to the slab and to each other. A star marks what is adsorbed. Energies are electronic, with no zero-point energy unless they say so. PET-MAD ran with D3 dispersion. The slab is Al32Co32, with its lowest 32 atoms held, in a cell of 0.91 nm² by 22.5 Å, with a dipole correction. Its k-mesh is 2×2 shifted for structures and 3×3 shifted for energies, which are extrapolated from a Gaussian smearing of 0.2 eV. Each energy had a search for lower electronic states. rev-vdW-DF2's also tested for a magnet, and the other methods have spin only where it found one. In a bond or a structure the slab's atoms are marked (s) and the layer's (l), and z is from the slab's highest atom under the layer alone. Atoms count as bonded within 1.22 times the sum of their covalent radii plus 0.1 Å, and hollows of different stacking aren't told apart. Wavenumbers are with the slab held still, so by the reduced mass the stretch of a bond to one of its atoms is too low, by up to about half where that atom is much the lighter. The layer is held still too, so the stretch of a heavy atom's bond to one of its light atoms can be several times too low. The layer's copies are spectators, and whatever the equation names is added to them. Every structure has that same count, which stay whole on the slab but are arranged anew, and its energy is taken against the layer alone, as its own search arranged it, which needn't be the lowest way. What is added can squeeze the spectators into the rest of a small cell, which can cost more than on a wide face at this coverage. Only a metal atom that is added, bare or in a complex, may bond to spectators, and not if one of its ligands is their like. Any other bond to one counts as another species, and so as another step. Whether such a layer would form, or last at a process's temperature, isn't tested here.", "the_layer_alone_in_rev-vdW-DF2": {"copies_by_their_bonds": {"C to 1 Co": 6}}, "known_errors": ["Against 9 binding energies of H, O and small molecules on Ru, Rh and Ir, derived from measurements, the mean absolute error was 0.33 eV (29% of the mean size) in rev-vdW-DF2, 0.49 (43%) in r²SCAN+rVV10, 0.33 (29%) in optB88-vdW and 0.29 (25%) in RPBE. In rev-vdW-DF2, all of them were too strong. RPBE's error is mostly that of NH₃ and two alkanes, which it binds too weakly or not at all. In rev-vdW-DF2, 7 differences between them of over 0.2 eV (0.61 on average) were 25% off, and 100% had the right sign. So rev-vdW-DF2 missed our pass mark (0.2 eV and 25%, with differences under 50% off and 85% right in sign). Trends between faces are barely tested. No measured case had a halogen, a precursor or a large ligand, or was on Mo or a compound.", "In all 26 whole reactions that were checked against tabulated enthalpies (of metal halides, carbonyls and RuO₄), all four methods put the way from the gaseous precursor to the film too far uphill, by a mean 1.6 to 1.9 eV a molecule (47% to 57% of the mean size). Their spread doesn't show this error, and how it's shared among the steps is unknown.", "That check is of clean faces. Among spectators only two values were checked, water's binding among O on Ru and CO's barrier to burning among O on Rh (with 0.44 of a layer, against the measured 0.5), and the mean absolute error was 0.18 eV (20% of the mean size) in rev-vdW-DF2, 0.33 (37%) in r²SCAN+rVV10, 0.18 (21%) in optB88-vdW and 0.27 (30%) in RPBE. These are too few for a pass.", "A lower arrangement may exist. A fragment that is no step's reactant has seldom had such a start.", "Of 161 random states and tops on covered faces, a search twice as long from another seed found one lower by over 0.1 eV for 29 (18%), by 1.12 eV at most, and only a higher one for 25. It found one for 1 of the 2 that had none.", "In 14 random cases with no spin in the narrower cells, VASP's r²SCAN+rVV10 gave the saddles' heights over their two ends within 0.008 eV of this program's on average (1.0% of their mean size), and 0.04 eV at worst."], "search": "The learned potential PET-MAD relaxed 72 starts, and then 32 changes to the lowest. One more had DFT's state on the clean face, held while the spectators settled. Some were set aside, as it bonded to a spectator (29 starts); a spectator rose out of contact with the slab (1 start). Another learned potential relaxed the lowest again. DFT relaxed 6 of the proposed structures.", "reaction": "Co(solid) + 2 CH4(g) + 2 H2O(g) → Co(CO)2* + 6 H2(g)", "its_energy_eV": {"covered": {"rev-vdW-DF2": 3.37, "r²SCAN+rVV10": 3.9, "optB88-vdW": 3.16, "RPBE": 4.48, "range": "1.32 eV, 35% of their mean size (0.74 eV without RPBE)", "signs": "agree"}, "clean": {"rev-vdW-DF2": 2.25, "optB88-vdW": 2.16, "RPBE": 3.02}}, "rise_from_the_clean_face_eV": {"rev-vdW-DF2": 1.12, "optB88-vdW": 1.01, "RPBE": 1.47, "range": "0.46 eV, 38% of their mean size (0.11 eV without RPBE)", "signs": "agree"}, "in_rev-vdW-DF2": {"bonded": "Co to 2 Al and 2 Co; C to 2 Al and 1 Co; O to 1 Al", "bonded_on_the_clean_face": "Co to 2 Al and 2 Co; C to 1 Co; C to 2 Al and 2 Co", "bonds_to_the_slab_Å": {"Co1–Co(s)": [2.31, 2.44], "Co1–Al(s)": [2.54, 2.72], "C2–Co(s)": [1.88], "C2–Al(s)": [2.35, 2.5], "O3–Al(s)": [2.01]}, "own_bonds_Å": {"Co1–C2": 1.75, "C2–O3": 1.25, "Co1–C4": 1.75, "C4–O5": 1.15}, "bader_charge_e": -0.99, "bader_charges_e": {"Co1": 0.1, "C2": 0.33, "O3": -1.24, "C4": 0.9, "O5": -1.08}, "work_function_eV": {"the_layer_alone": 5.87, "with_it": 6.11}, "moment_of_the_cell_μB": 0.6, "to_the_nearest_spectators_Å": ["O3–C(l) 2.79", "O3–C(l) 2.85", "O3–C(l) 3.14"], "structure_Å": "Co1 0.00 0.00 1.72; C2 -1.47 -0.95 1.61; O3 -2.62 -1.15 2.07; C4 -0.10 0.75 3.30; O5 -0.22 1.25 4.33; Al(s) -1.61 0.96 0.00; Al(s) 1.64 -1.36 0.03; Co(s) 0.87 0.96 -0.19; Co(s) -0.80 -1.43 -0.09; Al(s) -3.28 -1.40 0.19; C(l) -2.25 -3.89 1.69; C(l) -4.30 1.11 1.67; C(l) -5.73 -1.36 1.72"}, "notes": ["The solid metal has r²SCAN+rVV10's own change with spin, which is larger than rev-vdW-DF2's. So no energy against it is given in that method where the surface takes rev-vdW-DF2's."], "doubts": ["Some of these results are doubtful; see the notes after them."], "notes_on_the_results": {"doubts": ["Co(CO)2* has a moment, but r²SCAN+rVV10 would make the whole slab a magnet. So that method ran without spin, and its energy includes rev-vdW-DF2's change with spin, of -0.01 eV.", "Co(CO)2* had the program's warning on its electronic state: unconfirmed state.", "Co(CO)2* on the clean face has a ligand that touches its Co only by another atom than the usual C, which is 2.47 Å away.", "Co(CO)2* on the clean face has a moment, but r²SCAN+rVV10 would make the whole slab a magnet. So that method ran without spin, and its energy includes rev-vdW-DF2's change with spin, of -0.15 eV."]}, "run_times": ["a search for a fragment's layers with the learned potential PET-MAD (92 atoms): 2,304 s on 16 vCPUs (AMD EPYC).", "anneals by molecular dynamics, and relaxations with a learned potential, and not DFT (76 atoms): 90 s on one shared H100.", "relaxations with a learned potential, and not DFT, 2 runs (76 to 81 atoms): 2 s each on one shared H100.", "rev-vdW-DF2 relaxation of a slab in our DFT code, 11 runs (76 to 81 atoms): 61 to 878 s each on 16 vCPUs (AMD EPYC, Intel Xeon).", "rev-vdW-DF2 single point on a slab in our DFT code, with a search for lower electronic states, 4 runs (76 to 81 atoms): 33 to 977 s each on 16 vCPUs (AMD EPYC, Intel Xeon).", "a search for a fragment's poses with the learned potential PET-MAD (69 atoms): 762 s on 16 vCPUs (AMD EPYC).", "a search for a fragment's poses among spectators with the learned potential PET-MAD (81 atoms): 514 s on 16 vCPUs (AMD EPYC).", "a search for spectators' places around a held fragment with the learned potential PET-MAD (81 atoms): 173 s on 16 vCPUs (Intel Xeon).", "r²SCAN+rVV10 single point on a slab in our DFT code, with a search for lower electronic states, 2 runs (76 to 81 atoms): 97 s each on 16 vCPUs (AMD EPYC).", "optB88-vdW single point on a slab in our DFT code, with a search for lower electronic states, 2 runs (76 to 81 atoms): 46 to 1,686 s each on 16 vCPUs (AMD EPYC).", "RPBE single point on a slab in our DFT code, with a search for lower electronic states, 2 runs (76 to 81 atoms): 17 to 738 s each on 16 vCPUs (AMD EPYC, Intel Xeon).", "rev-vdW-DF2 force constants of an adsorbate by finite differences in our DFT code (81 atoms): 1,010 s on 16 vCPUs (Intel Xeon)."]}